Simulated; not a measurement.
{"formula": "Sr3BiN", "space_group": "Pm-3m", "property": "point defect", "of": {"defect": "O on N's site"}, "method": {"name": "r²SCAN+rVV10 supercell at one k-point, searched from several starting structures in PBEsol, relaxed in VASP, given its energies by single points in our DFT code, corrected for its size, and set against HSE06's band edges", "program": "VASP 6.6.1 for the supercells' structures, with our DFT code for their energies, our DFT code for the band edges and the permittivity, and pydefect 0.10.1 for the correction", "known_error": "Twenty donors' levels were 0.15 eV from measured ones on average, but the seven deeper than 0.1 eV were 0.4 off and the worst 1.4; formation energies were 0.5 eV off for Schottky and Frenkel pairs, nearly all in halides, and a like calculation of neutral oxygen vacancies was 0.8 eV off. All those tests but the oxygen vacancies' had VASP's energies for the supercells, and not our DFT code's. The cells weren't relaxed again in our DFT code, which would usually change the energies only slightly."}, "notes": ["Charges from +1 to −1 were calculated, in a supercell of 50 atoms whose images lie 11.6 Å apart. There, at one mean-value k-point, away from Γ, VASP relaxed nine defect structures with PBEsol, and then, with r²SCAN+rVV10, the best at each charge that the defect held. A relaxation stops, often at its first step in the second functional, once it is predicted to gain under 4 meV more in the first or 8 meV in the second, and that gain is counted. One that runs out of steps may have up to 50 meV left. The size correction (after Kumagai and Oba) uses a static permittivity of 28.", "N₂ and O₂ are taken as no richer than at 1000 K and 1 bar, and all else is at 0 K.", "Only the nearest neighbours are listed, so longer bonds may be left out.", "The remaining notes are on the crystal's structure and ground state.", "The ground state's two gaps alone don't show whether spin–orbit coupling has inverted the bands.", "Without spin–orbit coupling, the gap in r²SCAN+rVV10 of a compound of Pb, Bi or Po can be far wider than the real one, as it is in PbTe and Bi₂Te₃.", "With spin–orbit coupling a gap in r²SCAN+rVV10 is usually too narrow, unless the bands are inverted, so it needn't be nearer the real one than the gap without."], "caution": "Some of these results are doubtful; see the notes after them.", "structure": {"cell": {"a": 5.199}, "sites": [["Sr", "3c", 0, 0.5, 0.5], ["Bi", "1a", 0, 0, 0], ["N", "1b", 0.5, 0.5, 0.5]], "relaxed_in": "r²SCAN+rVV10", "starting_structure": "a calculated one from the Materials Project"}, "values": {"host_band_gap_eV": 0.92, "stable_charges": [1, 0], "further_charges_may_be_stable": true, "transition_levels": [{"charges": "+1/0", "above_valence_band_eV": 0.92, "below_conduction_band_eV": 0.01, "kind": "shallow donor"}], "formation_energy_with_fermi_level_at_valence_band_top_eV": {"+1": -1.08, "0": -0.17}, "formation_energy_with_fermi_level_in_mid_gap_eV": -0.62, "growth_for_these_energies": {"favours_the_defect": "most", "chemical_potentials_from_elements_at_0_K_eV": {"O": -6.08, "N": -2.51}, "in_equilibrium_with": ["elemental Sr", "solid SrO from the Materials Project", "solid Sr₄Bi₂O from the Materials Project"]}}, "ground_state": {"method": "r²SCAN+rVV10", "program": "our DFT code", "energy_above_hull_meV_per_atom": 0, "magnetic_order": "none"}, "notes_on_the_results": {"notes": ["Its formation energy is below zero at every Fermi level, so either the crystal takes up this defect in bulk, or a competing phase that would limit it isn't listed.", "Aligned by the mean electrostatic potential, HSE06's valence-band top lies 0.35 eV below r²SCAN+rVV10's, and its conduction-band bottom 0.08 eV above r²SCAN+rVV10's, whose gap is 0.49 eV with the supercell's settings. These values leave out spin–orbit coupling, which narrows the ground state's gap by 0.21 eV. Unless it is said below, a deep level stays put while those edges move, so its depth changes by that edge's shift.", "The formation energies and levels are from single points in our DFT code with r²SCAN+rVV10, at the same k-point, on the structures that VASP relaxed: the perfect cell's and the defect's at a charge of +1. The elements' energies are our DFT code's too, as the chemical potentials are. The structures, the spins, the orbitals that decide which states count and the band masses are VASP's. So are r²SCAN's own gap and band edges above.", "The level (+1/0) is shallow: no deeper state of its electron was found by a search that began in PBEsol, and a hydrogen-like model with a calculated band mass of 0.32 free-electron masses binds it by under 0.01 eV.", "At a charge of +1, it has 6 Sr at 2.64 Å, where N had 6 Sr at 2.60 Å.", "At a charge of −1 the extra electrons spread widely from each of the search's usual starting structures that settled in PBEsol, whose conduction band lies too low. So three distorted starting structures were relaxed again at a k-point where that band lies 0.49 eV higher. None gave a settled structure with those electrons localised in the gap. A DX centre isn't ruled out.", "The remaining notes are on the crystal's structure and ground state.", "Learned potentials relaxed some other structures of this formula and put them higher, and DFT didn't calculate them, so one may still be lower."]}, "run_times": {"this_property": ["Our DFT code, r²SCAN single point, 2 runs (5 atoms): 5 s (54 k-points) and 6 s (256 k-points) on 4 vCPUs (AMD EPYC).", "Our DFT code, r²SCAN single point with band energies, 3 runs (5 atoms): from 5 s (256 k-points, bands at 2 k-points) to 10 s (256 k-points, bands at 44 k-points) on 4 vCPUs (AMD EPYC), summing to 21 s.", "Our DFT code, HSE06 single point (5 atoms, 108 k-points): 14 s on 16 vCPUs (AMD EPYC).", "Our DFT code, r²SCAN DFPT Γ-point phonons, permittivity and Born charges with their ground state (5 atoms, 256 k-points, 2,048-point k-mesh for the density and further k-points of its own for the field's response): 26 s on 16 vCPUs (AMD EPYC).", "pydefect, finite-size charge corrections, 8 runs: 2 to 3 s each on 4 vCPUs (AMD EPYC), summing to 22 s.", "Our DFT code, r²SCAN+rVV10 single point, 2 runs (50 atoms, 1 k-point): 11 s and 33 s (charged cell) on 4 vCPUs (Intel Xeon).", "Our DFT code, r²SCAN+rVV10 single point with band energies (5 atoms, 128 k-points, bands at 4 k-points): 5 s on 4 vCPUs (Intel Xeon).", "Its runs, timed or not, include those on the perfect crystal, and any on an element, but not those behind its hull of competing phases."]}}